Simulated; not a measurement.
{"formula": "TiNiGe", "space_group": "Pnma", "property": "electron–phonon coupling and superconductivity", "method": {"name": "An attempt at harmonic phonons and their coupling to the electrons by linear response in r²SCAN, without spin–orbit coupling, and then at the isotropic Eliashberg equations, with an assumed μ* of 0.13, the conventional value (arXiv:cond-mat/9604124), which we take at the phonons' root mean square energy", "program": "dft"}, "notes": ["The DFT code relaxed the crystal again in r²SCAN, where its volume is the same. Linear response gave its harmonic phonons and their coupling to the electrons, on a mesh that stands for a supercell 11 Å wide. The electrons' smearing of 0.4 eV, with which the phonons were calculated, can hide a weak charge-density wave. For the sums over the Fermi surface, the phonons and their coupling were interpolated onto a much denser mesh.", "The remaining notes are on the crystal's structure and ground state.", "A real form can lie above another if it is made at high pressure or temperature. DFT can also misrank two forms, as r²SCAN puts rutile above anatase, and hcp Co above bcc."], "caution": "Some of these results are doubtful; see the notes after them.", "values": {"electron_phonon_coupling_lambda": null, "superconducting_temperature_K": null}, "structure": {"cell": {"a": 6.231, "b": 3.723, "c": 7.092}, "sites": [["Ti", "4c", 0.0246, 0.25, 0.1874], ["Ni", "4c", 0.1374, 0.25, 0.56], ["Ge", "4c", 0.2575, 0.25, 0.8796]], "relaxed_in": "r²SCAN", "starting_structure": "a calculated one from the Materials Project"}, "ground_state": {"method": "r²SCAN", "program": "dft", "energy_above_hull_meV_per_atom": 48, "magnetic_order": "none"}, "notes_on_the_results": {"notes": ["No value is given. It is a semimetal or a poor metal, with a plasma energy of 0.9 eV in r²SCAN, whose few carriers depend too much on the functional and the mesh.", "The run's numbers follow all the same. They may be far off.", "Coupling: λ = 0.04, with 0.09 states per eV per atom at r²SCAN's Fermi level. The density of states is averaged over much less than 0.1 eV, and a mean over that range differs from it. The phonons that couple have a logarithmic mean of 23.4 meV and a root mean square of 26.5 meV, so λ⟨ω²⟩ = 29 meV². That product goes inversely as the mass of the atoms that move, so it weighs light atoms most, and compares the strength of scattering only between crystals of like masses. The highest phonon is 39.6 meV.", "Phonons under 26.2 meV give half of λ. By wavevector, the 7% of the zone that couples most strongly gives half. The three lowest of the 36 branches give 6%. By the atoms that move, Ti gives 0.01, Ni gives 0.01 and Ge gives 0.01.", "Transition: the isotropic Eliashberg equations give none down to 0.1 K with an assumed repulsion of μ* = 0.13, or even 0.10.", "The coupling makes the electrons 1 + λ = 1.04 times as heavy, and with that their heat capacity over the temperature is γ = 0.66 mJ/(mol K²) per formula unit. The bands alone give a plasma energy of E = 0.9 eV and a Fermi speed of v = 0.23 × 10⁶ m/s, in the mean over directions. With no isotropic transition, no gap, penetration depth or coherence length is given.", "With an eighth of the points on the mesh for the Fermi surface, λ comes out 1% lower. The full mesh's density of states is within 3% of the converged one. The phonons' own mesh wasn't refined. At q = (0, 0, 0.5), q = (0, 0.5, 0), q = (0, 0.5, 0.5), q = (0.5, 0, 0.5), q = (0.5, 0.5, 0) and q = (0.5, 0.5, 0.5) in the reciprocal axes of the cell that is given, where a distortion would double the primitive cell, the phonons are merely interpolated, so an instability there could be missed.", "The remaining notes are on the crystal's structure and ground state.", "The crystal lies 48 meV per atom above another structure of this formula, one built by analogy with a form of TiPtGe, in space group F-43m."], "on_the_method": {"known_error": "In our tests on 39 superconductors it gave 0.3 to 5.5 times the measured transition temperature, and typically 1.3 times, on 20 its λ was typically 1.5 times the value inferred from experiment, and a few metals that hardly superconduct, or don't, got transitions of up to 12 K. Those runs had passed the checks that this one failed."}}, "run_times": {"this_property": ["r²SCAN single point, 2 runs (12 atoms): 9 s (60 k-points) and 41 s (540 k-points) on 4 vCPUs (Intel Xeon).", "r²SCAN relaxation (12 atoms, 224 k-points, 3 steps): 9 s on 16 vCPUs (Intel Xeon).", "r²SCAN DFPT electron–phonon coupling with its ground state, Boltzmann resistivity and Eliashberg equations (12 atoms, 324 k-points, 12-point q-mesh, 6,144-point fine k- and q-mesh): 83 min on 60 vCPUs (Intel Xeon).", "Together these used 83 vCPU-hours."]}}